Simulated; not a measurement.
{"formula": "YMgInS4", "space_group": "Imma", "property": "band gap under pressure", "method": {"name": "r²SCAN, from cells of slightly less and more volume with the shape and atoms relaxed, at 0 K", "program": "dft", "known_error": "In our tests of r²SCAN on nine mostly stiff crystals without moments, the gap's dE/d ln V was on average 1.0 eV from the measured one and its dE/dP 7 meV per GPa, though a soft crystal's error per GPa can be many times that."}, "notes": ["The remaining notes are on the crystal's structure and ground state.", "The gap in r²SCAN is typically 20 to 30% too narrow, by our tests."], "structure": {"cell": {"a": 7.718, "b": 7.772, "c": 10.917}, "sites": [["Y", "4a", 0, 0, 0], ["Mg", "4c", 0.25, 0.25, 0.25], ["In", "4e", 0, 0.25, 0.6317], ["S", "8h", 0, 0.0213, 0.2485], ["S", "8i", 0.2446, 0.25, 0.0089]], "relaxed_in": "r²SCAN", "starting_structure": "a calculated one from the Alexandria database"}, "values": {"gap_slope_with_pressure_meV_per_GPa": 15.0, "gap_slope_with_log_volume_eV": -1.06, "least_direct_gap_slope_with_log_volume_eV": -1.06, "hydrostatic_bulk_modulus_GPa": 70.7}, "ground_state": {"method": "r²SCAN", "program": "dft", "energy_above_hull_meV_per_atom": 28, "band_gap_eV": 1.2, "magnetic_order": "none"}, "notes_on_the_results": {"notes": ["With 2% less and more volume (steps of 0.02 in ln V), and the shape and atoms relaxed, the pressure changes by +1.47 and −1.36 GPa, which is a bulk modulus of 70.7 GPa. Each 1% of volume changes a by 0.33%, b by 0.30% and c by 0.37%.", "The r²SCAN gap changes by +19 meV when squeezed and by −24 meV when stretched, so dE/d ln V is −1.06 eV and dE/dP is 15.0 meV per GPa.", "The gap stays direct, so the least direct gap has nearly the same slope."]}, "run_times": {"this_property": ["r²SCAN relaxation in a fixed cell, 8 runs (14 atoms, 5×5×5 k-mesh): from 8 s (2 steps) to 14 s (4 steps) on 16 vCPUs (AMD EPYC), summing to 92 s.", "r²SCAN single point with band energies, 3 runs (14 atoms, 3×3×3 k-mesh): from 9 s (bands at 18 k-points) to 15 s (bands at 40 k-points) on 4 vCPUs (AMD EPYC), summing to 34 s.", "Together these used 27 vCPU-minutes."]}}